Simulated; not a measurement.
{"property": "core-level binding energies and their shifts (XPS)", "surface": "bare wurtzite ZnO(10-10)", "species": "What this step leaves on the surface.", "step": "Further dissociation, on bare wurtzite ZnO(10-10): first WF₆ dissociates at its bond to F; and in this step the fragment gives F to the face", "equation": "WF₅* → WF₄* + F*", "notation": "A star marks what is bound to the surface.", "molecules": ["WF₆, tungsten hexafluoride"], "structure_from": "r²SCAN+rVV10 in our DFT code relaxed it, after a search with a learned potential. Nothing here shows that the step occurs, and the product may have lower forms.", "series": ["Core levels after a step on several surfaces: first WF₆ dissociates at its bond to F; and in this step the fragment gives F to the face, changing the surface", "Core levels after a step on bare wurtzite ZnO(10-10): WF₆ loses one F after another, the first as it arrives from the gas, changing the number of ligands already lost"], "slab": "The slab was cut from the bulk crystal, with 4 bilayers, of which the lowest 2 are held. Its back is bare and relaxed. Here its cell has 64 Zn, 64 O, W and 6 F in all, on 1.34 nm², which makes 0.75 of the added species per nm².", "definition": "A binding energy is the energy that takes one electron out of that atom's core shell, with the other electrons relaxed and the nuclei held, as in the main line of an X-ray photoelectron spectrum (XPS). It counts from the clean face's vacuum level, with the substrate's own lines held where they are on the clean face, as spectra are aligned in practice. A measured spectrum counts from the sample's Fermi level, and so lies several eV lower, so it's the distances between the lines here, the substrate's included, that compare with one. A shift is this line less the other, so that a positive one is a higher binding energy. Its initial-state part is the change in the depth of the shell's Kohn–Sham level without a hole, and its final-state part is the rest, which is negative where the hole is better screened. Satellites, multiplets and vibrations are left out.", "method": "Plane-wave PAW DFT in VASP 6.6.1, in r²SCAN, HSE06 and PBEsol, all on that one structure, with a cutoff of 450 eV, real-space projectors, Gaussian smearing of 0.05 eV, the Γ point, and the Coulomb kernel cut off across the vacuum. The PAW files are Zn, O, W_sv_GW and F. Each energy is the difference of two self-consistent total energies, with and without the hole (ΔSCF). The hole is spherical and has no spin, and the rest of the core is frozen. The runs have no spin. The electron leaves the slab. Our own classical correction turns the thin slab, with a hole in every cell, into a thick solid with one hole. It treats the hole as a charge in a layered dielectric (after Komsa and Pasquarello, Phys. Rev. Lett. 110, 095505, 2013), whose permittivity is the slab's own answer to a field in r²SCAN. With a hole the bands' fillings are held, with few or no empty bands, so VASP's warnings of too few bands and of their order are expected. The energy is minimised until a step gains under 3 meV, or for at most 16 steps (twice, if those still gain over 30), in PBEsol from the ground state's orbitals, and then in each other functional from the last one's. That aims at the state which grows out of the ground state, though where the hole pulls an empty level down, electrons can drift into it. Charges are Bader's, from critic2, and count the hole's own. They're only a rough guide to a shift, since a hole makes its atom's basin swell, and the border between two atoms of one element moves easily. So a species' gain of Bader electrons overstates what the hole draws from the slab, most of all where its atom is bonded to the surface. A bond here is a distance within about 0.4 Å of the sum of two covalent radii.", "scale": "The calculation gives only differences, so each functional is made to match one measured line of each element, which no shift depends on: W 4f7/2 at 31.4 eV from the Fermi level in tungsten (as given by the X-Ray Data Booklet), with HSE06 made to match r²SCAN on a smaller cell of it; F 1s at 694.31 eV in HF gas (as given by Beach, 1985); Zn 2p3/2 at 1021.8 eV from the Fermi level in zinc (as given by the X-Ray Data Booklet), with HSE06 made to match r²SCAN on ZnMe2 gas instead; O 1s at 539.9 eV in H2O gas (as given by Ozaki et al., 2016). ", "known_errors": "Our lab check was on OH, water and small molecules on oxides, half of them on TiO₂. r²SCAN missed 14 measured shifts between two lines of one element in one sample by 0.30 eV on average, or 11% of their mean size (HSE06 by 0.31 eV and PBEsol by 0.29 eV), and by 1.1 at most, and had the right sign in 14 of the 14 of 0.2 eV or more. It missed 4 distances between lines of unlike elements by 0.34 eV on average, or 0.16% (HSE06 by 0.26 eV and PBEsol by 0.53 eV), and by 0.5 at most. That met our own marks. It had no case like this one, with such a species on this sort of substrate, so these values' errors may be larger. A transition metal's own line in a compound is less sure: r²SCAN missed 6 measured shifts of Ti, Cr, Fe and Co between gases by 0.45 eV on average, or 18% (HSE06 by 0.30 eV). The scale of W and Zn is set in a metallic crystal, and carries over to other materials less well. On such scales r²SCAN's binding energies of gases were off from measurements by -0.1 to +0.1 eV for Sn, -1.2 to -0.3 eV for Ti, -1.1 to -0.3 eV for Cr, +0.3 to +0.4 eV for Fe and +0.2 to +0.9 eV for Co (at most 0.3%), and no other element was tested. A distance between such a line and another element's has that error too, and shifts between like compounds should be surer. On the molecules by which we chose the PAW files, r²SCAN's shifts differed on average from those of all-electron PySCF, whose whole core relaxes, by 0.07 eV for W (1%; 4 molecules; 0.03 eV in the final-state part alone), 0.03 eV for F (3%; 8 molecules; 0.01 eV in the final-state part alone), 0.14 eV for Zn (6%; 3 molecules; 0.29 eV in the final-state part alone) and 0.03 eV for O (2%; 8 molecules; 0.05 eV in the final-state part alone). In tests on a few insulators and semiconductors, a line moved by 0.03 eV on average and 0.16 at most with the holes twice as far apart, at the same coverage (21 holes, in PBEsol); by 0.03 eV on average and 0.10 at most with a thicker slab (9 holes, in PBEsol); by 0.01 eV on average and 0.08 at most with a finer k-mesh (15 holes, in PBEsol); by 0.03 eV on average and 0.13 at most with a cutoff of 600 eV and exact projectors (9 holes, in r²SCAN). Between our thin slabs of one compound, the distance of the substrate's own lines from each other varies by up to about 0.4 eV (0.7 in SrTiO₃). No shift of a surface species from a free molecule was checked against measurements, and such a one also has the error of the face's vacuum level. The lines are for this coverage, and include the field of the species in the other cells. In three PBEsol tests outside metals, a quarter of the coverage moved a line by 0.14 to 0.37 eV, or 14 to 27% of the species' change to the vacuum level. A line also depends on its structure: bonds 0.02 Å shorter moved one molecule's Hf 4f by 0.22 eV.", "doubts_on_the_structure": ["Each line's atom is described by its bonds in the structure that was used."], "not_calculated": "The lines of 1 further sort of atom in or beside the species.", "substrate": {"about": "Its own lines are of a hole on one atom near the clean slab's middle, which is only 5 Å under its outermost atoms, moved by their initial-state shifts to the mean of that element's atoms there.", "binding_energy_eV": {"Zn 2p3/2": {"r²SCAN": 1026.1, "HSE06": 1026.16, "PBEsol": 1026.03}, "O 1s": {"r²SCAN": 535.47, "HSE06": 535.37, "PBEsol": 535.62}}, "electronic_permittivity_in_the_slab's_middle_in_r²SCAN": 4.6, "change_of_the_vacuum_level_from_the_clean_face's_in_r²SCAN_eV": 0.79}, "lines": [{"line": "W 4f7/2", "atom": "W1", "which_is": "W in F4W, bonded to 4 F, and to 2 O of the surface", "atoms_like_it_with_itself": 1, "bond_lengths_ang": {"F": [1.85, 1.85, 1.87, 2.07], "surface O": [1.76, 1.91]}, "height_over_the_clean_face's_outermost_heavy_atom_ang": 1.9, "doubt": "Its energy was slow to settle, probably as electrons drifted into a level that the hole pulls down. So every functional's value may include some or all of that transfer, and a measured line may be split, or lie higher. The functionals differ by over 1 eV, which is far more than usual.", "binding_energy_eV": {"r²SCAN": 41.45, "HSE06": 42.18, "PBEsol": 40.95}, "shifts": [{"from": "free WF6's W bonded to 6 F", "eV": {"r²SCAN": -4.42, "HSE06": -4.26, "PBEsol": -4.24}, "initial-state_part_in_r²SCAN_eV": -1.97, "final-state_part_in_r²SCAN_eV": -2.45}], "in_r²SCAN": {"bader_charge_without_and_with_the_hole_e": [3.23, 3.01], "species'_gain_of_bader_electrons_with_the_hole": 0.85, "correction_for_the_hole's_images_already_included_eV": 2.49}}, {"line": "F 1s", "atom": "F2", "which_is": "F, bonded to 3 Zn of the surface", "atoms_like_it_with_itself": 1, "bond_lengths_ang": {"surface Zn": [1.97, 2.01, 2.1]}, "height_over_the_clean_face's_outermost_heavy_atom_ang": -0.4, "binding_energy_eV": {"r²SCAN": 690.22, "HSE06": 690.12, "PBEsol": 690.13}, "shifts": [{"from": "free WF6's F bonded to W", "eV": {"r²SCAN": -3.17, "HSE06": -3.33, "PBEsol": -3.21}, "initial-state_part_in_r²SCAN_eV": -1.67, "final-state_part_in_r²SCAN_eV": -1.5}], "in_r²SCAN": {"bader_charge_without_and_with_the_hole_e": [-0.77, -0.05], "species'_gain_of_bader_electrons_with_the_hole": 0.2, "correction_for_the_hole's_images_already_included_eV": 2.38}}, {"line": "F 1s", "atom": "F3", "which_is": "F, bonded to 2 Zn of the surface", "atoms_like_it_with_itself": 1, "bond_lengths_ang": {"surface Zn": [1.9, 2.05]}, "height_over_the_clean_face's_outermost_heavy_atom_ang": 1.4, "binding_energy_eV": {"r²SCAN": 688.91, "HSE06": 688.8, "PBEsol": 688.93}, "shifts": [{"from": "free WF6's F bonded to W", "eV": {"r²SCAN": -4.48, "HSE06": -4.65, "PBEsol": -4.41}, "initial-state_part_in_r²SCAN_eV": -3.19, "final-state_part_in_r²SCAN_eV": -1.29}], "in_r²SCAN": {"bader_charge_without_and_with_the_hole_e": [-0.74, -0.01], "species'_gain_of_bader_electrons_with_the_hole": 0.23, "correction_for_the_hole's_images_already_included_eV": 2.53}}, {"line": "F 1s", "atom": "F4", "which_is": "F in F4W, bonded to W, and to Zn of the surface", "atoms_like_it_with_itself": 1, "bond_lengths_ang": {"W": [2.07], "surface Zn": [2.0]}, "height_over_the_clean_face's_outermost_heavy_atom_ang": 1.6, "doubt": "Its energy was slow to settle, probably as electrons drifted into a level that the hole pulls down. So every functional's value may include some or all of that transfer, and a measured line may be split, or lie higher. ", "binding_energy_eV": {"r²SCAN": 690.23, "HSE06": 690.27, "PBEsol": 690.12}, "shifts": [{"from": "free WF6's F bonded to W", "eV": {"r²SCAN": -3.16, "HSE06": -3.18, "PBEsol": -3.22}, "initial-state_part_in_r²SCAN_eV": -1.92, "final-state_part_in_r²SCAN_eV": -1.24}], "in_r²SCAN": {"bader_charge_without_and_with_the_hole_e": [-0.74, -0.01], "species'_gain_of_bader_electrons_with_the_hole": 0.31, "correction_for_the_hole's_images_already_included_eV": 2.61}}, {"line": "F 1s", "atom": "F5", "which_is": "F in F4W, bonded to W", "atoms_like_it_with_itself": 3, "bond_lengths_ang": {"W": [1.87]}, "height_over_the_clean_face's_outermost_heavy_atom_ang": 1.8, "doubt": "Its energy was slow to settle, probably as electrons drifted into a level that the hole pulls down. So every functional's value may include some or all of that transfer, and a measured line may be split, or lie higher. ", "binding_energy_eV": {"r²SCAN": 690.52, "HSE06": 690.63, "PBEsol": 690.4}, "shifts": [{"from": "free WF6's F bonded to W", "eV": {"r²SCAN": -2.87, "HSE06": -2.82, "PBEsol": -2.94}, "initial-state_part_in_r²SCAN_eV": -1.41, "final-state_part_in_r²SCAN_eV": -1.46}], "in_r²SCAN": {"bader_charge_without_and_with_the_hole_e": [-0.64, 0.03], "species'_gain_of_bader_electrons_with_the_hole": 0.35, "range_of_the_like_atoms'_initial-state_shifts_from_this_one_eV": [-0.1, 0.15], "correction_for_the_hole's_images_already_included_eV": 2.64}}, {"line": "Zn 2p3/2", "atom": "Zn6", "which_is": "surface Zn bonded to 2 O, and to 2 F of the species", "atoms_like_it_with_itself": 1, "bond_lengths_ang": {"O": [1.92, 1.95], "species F": [1.9, 2.1]}, "height_over_the_clean_face's_outermost_heavy_atom_ang": 0.0, "binding_energy_eV": {"r²SCAN": 1026.98, "HSE06": 1027.11, "PBEsol": 1026.83}, "shifts": [{"from": "the substrate's own line", "eV": {"r²SCAN": 0.88, "HSE06": 0.94, "PBEsol": 0.8}, "initial-state_part_in_r²SCAN_eV": 0.42, "final-state_part_in_r²SCAN_eV": 0.46}], "in_r²SCAN": {"bader_charge_without_and_with_the_hole_e": [1.36, 1.95], "correction_for_the_hole's_images_already_included_eV": 2.4}}, {"line": "O 1s", "atom": "O7", "which_is": "surface O bonded to 2 Zn, and to W of the species", "atoms_like_it_with_itself": 1, "bond_lengths_ang": {"Zn": [1.97, 2.04], "species W": [1.91]}, "height_over_the_clean_face's_outermost_heavy_atom_ang": 0.0, "doubt": "Its energy was slow to settle, probably as electrons drifted into a level that the hole pulls down. So every functional's value may include some or all of that transfer, and a measured line may be split, or lie higher. ", "binding_energy_eV": {"r²SCAN": 536.53, "HSE06": 536.59, "PBEsol": 536.54}, "shifts": [{"from": "the substrate's own line", "eV": {"r²SCAN": 1.06, "HSE06": 1.22, "PBEsol": 0.92}, "initial-state_part_in_r²SCAN_eV": 0.77, "final-state_part_in_r²SCAN_eV": 0.29}], "in_r²SCAN": {"bader_charge_without_and_with_the_hole_e": [-1.22, -0.78], "correction_for_the_hole's_images_already_included_eV": 2.53}}, {"line": "Zn 2p3/2", "atom": "Zn8", "which_is": "surface Zn bonded to 3 O, and to F of the species", "atoms_like_it_with_itself": 3, "bond_lengths_ang": {"O": [1.86, 1.95, 1.96], "species F": [2.01]}, "height_over_the_clean_face's_outermost_heavy_atom_ang": -1.0, "binding_energy_eV": {"r²SCAN": 1026.28, "HSE06": 1026.35, "PBEsol": 1026.19}, "shifts": [{"from": "the substrate's own line", "eV": {"r²SCAN": 0.17, "HSE06": 0.19, "PBEsol": 0.16}, "initial-state_part_in_r²SCAN_eV": -0.04, "final-state_part_in_r²SCAN_eV": 0.21}], "in_r²SCAN": {"bader_charge_without_and_with_the_hole_e": [1.29, 1.89], "range_of_the_like_atoms'_initial-state_shifts_from_this_one_eV": [-0.08, 0.22], "correction_for_the_hole's_images_already_included_eV": 2.33}}, {"line": "Zn 2p3/2", "atom": "Zn9", "which_is": "surface Zn bonded to 3 O, and to F of the species", "atoms_like_it_with_itself": 1, "bond_lengths_ang": {"O": [1.92, 1.92, 1.97], "species F": [1.97]}, "height_over_the_clean_face's_outermost_heavy_atom_ang": -1.0, "binding_energy_eV": {"r²SCAN": 1026.93, "HSE06": 1027.06, "PBEsol": 1026.78}, "shifts": [{"from": "the substrate's own line", "eV": {"r²SCAN": 0.83, "HSE06": 0.9, "PBEsol": 0.75}, "initial-state_part_in_r²SCAN_eV": 0.6, "final-state_part_in_r²SCAN_eV": 0.23}], "in_r²SCAN": {"bader_charge_without_and_with_the_hole_e": [1.34, 1.93], "correction_for_the_hole's_images_already_included_eV": 2.37}}, {"line": "O 1s", "atom": "O10", "which_is": "surface O bonded to Zn, and to W of the species", "atoms_like_it_with_itself": 1, "bond_lengths_ang": {"Zn": [1.99], "species W": [1.76]}, "height_over_the_clean_face's_outermost_heavy_atom_ang": 2.0, "doubt": "Its energy was slow to settle, probably as electrons drifted into a level that the hole pulls down. So every functional's value may include some or all of that transfer, and a measured line may be split, or lie higher. ", "binding_energy_eV": {"r²SCAN": 536.87, "HSE06": 537.06, "PBEsol": 536.83}, "shifts": [{"from": "the substrate's own line", "eV": {"r²SCAN": 1.4, "HSE06": 1.68, "PBEsol": 1.21}, "initial-state_part_in_r²SCAN_eV": 1.14, "final-state_part_in_r²SCAN_eV": 0.26}], "in_r²SCAN": {"bader_charge_without_and_with_the_hole_e": [-0.98, -0.62], "correction_for_the_hole's_images_already_included_eV": 2.62}}], "agreement_of_the_functionals": {"shifts_whose_sign_they_agree_on": 10, "shifts_whose_sign_they_disagree_on": 0, "their_mean_span": "0.18 eV, or 8% of the shifts' mean size"}, "clean_face's_top_atoms'_binding_energies_in_r²SCAN_eV": ["O bonded to 3 Zn, 0.0 Å deep: 534.74", "Zn bonded to 3 O, 0.3 Å deep: 1026.92", "Zn bonded to 4 O, 0.8 Å deep: 1025.75", "O bonded to 4 Zn, 1.0 Å deep: 535.83"], "structure": {"about": "In Å, with z along the outward normal. The atoms with lines are numbered, and the rest of the species and the slab's nearest atoms follow.", "cell_ang": [[12.903, 0.0, 0.0], [0.0, 10.392, 0.0], [0.0, 0.0, 24.0]], "atoms": ["W1 0.00 0.00 0.00", "F2 3.14 -0.30 -2.30", "F3 4.63 -2.28 -0.58", "F4 0.01 2.04 -0.33", "F5 1.85 0.23 -0.10", "Zn6 3.28 -2.36 -1.91", "O7 -0.08 -0.03 -1.91", "Zn8 4.90 0.44 -2.93", "Zn9 1.48 0.55 -2.95", "O10 -0.05 -1.76 0.00", "F 0.21 0.36 1.81", "F -1.81 0.32 0.21", "O 6.35 -0.16 -1.94", "O 1.50 -0.18 -4.73", "O 1.53 2.47 -2.87", "O 1.58 -2.69 -2.74", "O 4.71 2.39 -2.91", "O 4.76 -2.80 -3.10", "O 4.74 -0.14 -4.80", "Zn -0.09 -2.44 -1.86", "Zn -0.08 3.23 -1.94", "Zn -1.79 0.53 -2.87", "Zn 6.16 -2.05 -1.93", "O -3.29 -0.20 -2.02", "O 3.16 -5.27 -1.99", "Zn 4.81 -4.72 -2.84", "Zn 7.96 0.40 -2.75", "O -1.66 2.47 -2.88", "Zn 1.53 -4.74 -2.81", "Zn 6.40 0.46 -5.64", "Zn -0.10 0.47 -5.66", "Zn 1.50 3.12 -4.78", "Zn 3.11 0.47 -5.65", "Zn 6.36 3.17 -2.29", "Zn 4.75 -2.11 -4.88", "Zn 1.54 -2.15 -4.69"]}, "run_times": ["the ground state of a slab in VASP, in PBEsol and then r²SCAN and then HSE06, with its answer to a field (135 atoms): 4,039 s on 16 vCPUs (Intel Xeon).", "a core hole of a slab in VASP, in PBEsol and then r²SCAN and then HSE06, 10 runs (135 atoms): 2,622 to 4,066 s each on 16 vCPUs (AMD EPYC, Intel Xeon)."]}